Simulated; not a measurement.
{"formula": "Nb8C2N", "space_group": "C2/m", "property": "optical response and colour of a metal", "method": {"name": "r²SCAN", "program": "dft", "known_error": "In our tests on 21 metals, its reflectance near 633 nm missed the measured one by 4 percentage points in the median, but by 19 to 28 in copper, TiN and AuAl₂, and in an earlier test by 38 in VN."}, "notes": ["The spectrum is that of independent particles, without local fields or spin–orbit coupling. The free electrons' damping isn't calculated, but taken as 0.1 eV. The transitions between bands are smeared by 0.1 eV, and their lifetimes, which would smooth peaks and dips, are left out.", "A reflectance is a flat surface's at normal incidence, and the colour is that of its mirror reflection in daylight. They and ε are means over polarisations. The film is free-standing and has that mean ε, and the sunlight is AM1.5G. The sphere is far smaller than the wavelength, and a value for a range is a mean over photon energy.", "The lowest plasmon is taken as the first energy at which ε₁ rises through zero with an ε₂ under 2, or under 5 if that zero is sharp. The strongest peak of energy loss can lie far higher. Over 8 eV ε₁ often grazes zero, so the plasmon can be many eV wide, and another zero could have counted. Its energy hasn't been tested against measurement."], "values": {"unscreened_plasma_energy_of_free_electrons_eV": 3.5, "least_unscreened_plasma_energy_over_polarisations_eV": 3.37, "polarisation_of_plasmon_and_onset": "none, as they are those of the mean ε", "lowest_plasmon_eV": 21.02, "interband_onset_eV": null, "reflectance_percent": {"450 nm": 54, "550 nm": 54, "633 nm": 55, "650 nm": 55}, "permittivity_at_633_nm": {"ε1": 3.9, "ε2": 25}, "interband_ε2": {"0.5 eV": 63, "0.75 eV": 52, "1 eV": 43, "1.25 eV": 35, "1.5 eV": 31, "2 eV": 25, "3 eV": 18, "5 eV": 11}, "colour_CIELAB": {"L*": 79, "a*": 0, "b*": 1, "C*": 1}, "sunlight_absorbed_by_an_opaque_piece_percent": 41, "daylight_through_a_10_nm_film_percent": 18, "width_of_hyperbolic_range_eV": 0.0, "absorption_of_a_small_sphere_in_water_um2_per_um3": {"400 to 700 nm": 12, "700 to 1350 nm": 4.2}, "mean_interband_ε2_from_800_to_2500_nm": 43}, "structure": {"cell": {"a": 9.663, "b": 7.339, "c": 4.64, "beta": 92.43}, "sites": [["Nb", "4i", 0.1602, 0, 0.7203], ["Nb", "4i", 0.3888, 0, 0.2426], ["Nb", "8j", 0.116, 0.2116, 0.2387], ["C", "4i", 0.3851, 0, 0.7392], ["N", "2a", 0, 0, 0]], "relaxed_in": "r²SCAN", "starting_structure": "a calculated one from the Alexandria database"}, "ground_state": {"method": "r²SCAN", "program": "dft", "energy_above_hull_meV_per_atom": 83, "magnetic_order": "none"}, "notes_on_the_results": {"notes": ["The free electrons' plasma energy is 3.50 eV (3.7 at 22° from c, 3.5 along b and 3.4 at 25° from a). The mean ε₁ first rises through zero at 0.65 eV, but with an ε₂ of 61 that is too damped to count as a plasmon. The lowest zero that is sharp, or has little loss, is the plasmon at 21.02 eV.", "The mean ε₂ of the transitions between bands is already over 1 at 0.3 eV, the lowest energy that is looked at, so no onset is given. A clear window, in which it stays under 1 just above the plasmon, is looked for only where the plasmon lies under 5 eV.", "The absorption of a small sphere of it in water has no strong, clear peak between 0.5 and 5 eV, but rises to 47 μm² per μm³ by 5 eV. The sphere's plasmon needs ε₁ near −3.5 and a small ε₂.", "From 2.60 eV to 3.86 eV, ε₁ is negative for one polarisation and positive for another, and that is the widest of several such stretches. But to count as hyperbolic it has to be larger in size than ε₂ in both, and no such range is 0.05 eV wide. Within that stretch it comes nearest at 3.63 eV, where ε is −1.5 + 16i at 24° from c and 1.4 + 15i at 22° from a."]}, "run_times": {"this_property": ["r²SCAN single point with independent-particle optics (11 atoms, 360 k-points, 180-point k-mesh for the optics, 151 bands, k·p interpolation between the k-points): 45 s on 16 vCPUs (Intel Xeon)."]}}